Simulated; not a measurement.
{"formula": "LaMg2GaSi", "space_group": "I4mm", "property": "magnetic ground state among collinear orders", "method": {"name": "r²SCAN", "program": "dft", "known_error": "On metals with no moment on V to Ni or in an f shell in our tests, it told rightly whether a magnet has a net moment or is an antiferromagnet in 4 of 7, gave moments to 7 of 18 that have no magnetic order, and made weak magnets' moments several times too large. Its competing phases and elements may have used any of our builds. Put on one zero, their energies agreed within 0.13 meV per atom in nine of ten, but about one magnetic run in fifty ended in another state."}, "notes": ["The moments are spins alone, and a site's is that within a sphere whose radius is about 0.4 of its atom's shortest bond.", "The polarisation is averaged over about 0.1 eV."], "caution": "Some of these results are doubtful; see the notes after them.", "values": {"magnetic_order": "ferromagnetic", "kind_of_order_is_decided_in_this_method": true, "net_moment_μB_per_formula_unit": 0.29, "magnetisation_T": 0.031, "site_moments_μB": {"La": 0.08}, "spin_polarisation_at_fermi_level_percent": 1, "list_of_orders": [{"order": "parallel spins", "energy_meV_per_magnetic_atom": -12.6}, {"order": "no moments", "energy_meV_per_magnetic_atom": 0}]}, "structure": {"cell": {"a": 4.388, "c": 11.523}, "sites": [["La", "2a", 0, 0, 0], ["Mg", "4b", 0, 0.5, 0.2461], ["Ga", "2a", 0, 0, 0.3889], ["Si", "2a", 0, 0, 0.601]], "relaxed_in": "r²SCAN", "starting_structure": "a calculated one from the Open Quantum Materials Database"}, "ground_state": {"method": "r²SCAN", "program": "dft", "energy_above_hull_meV_per_atom": 15}, "notes_on_the_results": {"notes": ["By their coarse meshes of k-points, the list's energies can be several meV off.", "DFT often gives a metal weak moments that the real one lacks, so this one's may not be real.", "This is the lowest state found from five collinear starts. The list's distances and energies, per La, are from rougher runs with fewer k-points, on the structure relaxed from parallel spins. With the full k-points, and relaxed only where that promised a gain, the best other state lies 5.9 meV per La higher. Most of the moment lies outside the spheres of the atoms that count as magnetic, so these energies aren't couplings between those atoms' spins."]}}